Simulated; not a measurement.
{"formula": "Ba3Sr4O7", "space_group": "Immm", "property": "band gap", "method": {"name": "HSE06, without phonons or spin–orbit coupling, but for the values that name the coupling", "program": "dft", "known_error": "In our tests on 150 semiconductors to which it gave 1 to 4 eV, HSE06 missed the measured gap by 0.3 eV on average, and was up to about 1 eV too narrow in ionic ones."}, "notes": ["In our tests on 16 gaps under 4 eV, HSE06 with the coupling was 0.2 eV narrower than measured on average, and it can be 1 eV narrower in an ionic crystal.", "Coordinates of k are in the reciprocal axes of the conventional cell."], "structure": {"cell": {"a": 3.763, "b": 5.337, "c": 26.465}, "sites": [["Ba", "2a", 0, 0, 0], ["Ba", "4i", 0, 0, 0.1451], ["Sr", "4i", 0, 0, 0.2852], ["Sr", "4i", 0, 0, 0.4282], ["O", "2d", 0.5, 0, 0.5], ["O", "4j", 0.5, 0, 0.0735], ["O", "4j", 0.5, 0, 0.2221], ["O", "4j", 0.5, 0, 0.3596]], "relaxed_in": "r²SCAN", "starting_structure": "a calculated one from the Materials Project"}, "values": {"band_gap_eV": 3.86, "gap_type": "indirect, but nearly direct", "valence_top_at": "zone-boundary point k = (0.5, 0, 0.5)", "conduction_bottom_at": "zone-boundary point k = (0, 0, 1)", "least_direct_gap_eV": 3.87, "least_direct_gap_at": "zone-boundary point k = (0.5, 0, 0.5)", "band_gap_with_spin_orbit_eV": 3.8}, "ground_state": {"method": "r²SCAN", "program": "dft", "energy_above_hull_meV_per_atom": 36, "band_gap_eV": 2.88, "magnetic_order": "none"}, "notes_on_the_results": {"notes": ["The gap with spin–orbit coupling is HSE06's, less the 0.06 eV that the coupling takes from the gap in r²SCAN on this structure."]}, "run_times": {"this_property": ["HSE06 single point with band energies (14 atoms, 49 k-points, bands at 3 k-points): 84 s on 16 vCPUs (AMD EPYC).", "r²SCAN+SOC single point with band energies (14 atoms, 48 k-points, with a search for the band edges): 3.6 min on 16 vCPUs (Intel Xeon).", "Together these used 80 vCPU-minutes.", "Of these, the runs added for a study of the band edges with spin–orbit coupling used 57 vCPU-minutes."]}}